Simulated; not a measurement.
{"formula": "MnPt6Al", "space_group": "P4/mmm", "property": "electric field gradients and quadrupole couplings", "method": {"name": "r²SCAN", "program": "dft", "known_error": "These runs use the DFT code's usual PAW data, as the ground state did."}, "notes": ["The gradients are for atoms at rest. Vzz is the tensor's principal value of largest size. A coupling is the size of eQVzz/h, for the isotope's tabulated quadrupole moment Q (Stone, IAEA, INDC(NDS)-0833, 2021). A site's number counts its element's sites in the structure's order.", "Spin–orbit coupling is left out, which can move the gradients at and beside Pt. In our tests it moved some heavy elements' by next to nothing, and Bi's in Bi₂Se₃ by over half.", "The gradients are those of the magnetic state, whose order, uneven filling of the orbitals or slight distortion can give a site a gradient or an asymmetry that the structure's symmetry forbids. Where it makes a site's atoms differ, the largest is given. An NQR line leaves out the hyperfine field of that order, which would split it.", "The remaining notes are on the crystal's structure and ground state.", "r²SCAN can give a metal moments that are too large, or that the real one lacks, and can choose the wrong order."], "caution": "Some of these results are doubtful; see the notes after them.", "structure": {"cell": {"a": 3.907, "c": 7.778}, "sites": [["Mn", "1a", 0, 0, 0], ["Pt", "1c", 0.5, 0.5, 0], ["Pt", "1d", 0.5, 0.5, 0.5], ["Pt", "4i", 0, 0.5, 0.253], ["Al", "1b", 0, 0, 0.5]], "relaxed_in": "r²SCAN", "starting_structure": "a calculated one from the Alexandria database"}, "values": {"sites": {"Mn": {"Vzz_1e21_V_per_m2": 0.12, "asymmetry": 0.0, "isotope": "55Mn", "quadrupole_coupling_size_MHz": 0.919, "highest_NQR_line_MHz": 0.276}, "Pt1": {"Vzz_1e21_V_per_m2": -5.41, "asymmetry": 0.0, "Vzz_axis": "along c"}, "Pt2": {"Vzz_1e21_V_per_m2": -9.11, "asymmetry": 0.0, "Vzz_axis": "along c"}, "Pt3": {"Vzz_1e21_V_per_m2": -8.02, "asymmetry": 0.06, "Vzz_axis": "at right angles to c"}, "Al": {"Vzz_1e21_V_per_m2": -0.19, "asymmetry": 0.0, "isotope": "27Al", "quadrupole_coupling_size_MHz": 0.677, "highest_NQR_line_MHz": 0.203}}}, "ground_state": {"method": "r²SCAN", "program": "dft", "energy_above_hull_meV_per_atom": 14, "magnetic_order": "ferromagnetic"}, "notes_on_the_results": {"notes": ["By Löwdin's projections in the DFT code, Pt1's d orbitals hold 9.01 electrons, and dxy + dx²−y² − (dxz + dyz)/2 − dz² is +0.09, with z along the axis of Vzz; Pt2's d orbitals hold 8.97 electrons, and dxy + dx²−y² − (dxz + dyz)/2 − dz² is +0.05, with z along the axis of Vzz; Pt3's d orbitals hold 8.99 electrons, and dxy + dx²−y² − (dxz + dyz)/2 − dz² is +0.07, with z along the axis of Vzz. These counts move charge from anions to cations, so they compare only between sites with like neighbours, and to about 0.03 electron. A positive imbalance makes Vzz more positive, but uneven p orbitals, which aren't counted, often outweigh it.", "The gradient at Pt1, Pt2 and Pt3 is what is left of large parts that cancel.", "At Mn and Al, a coarser mesh of k-points may change the gradient by up to a quarter, or by 0.04 × 10²¹ V/m² where it is small.", "We haven't compared a gradient at Pt1, Pt2 and Pt3 with measurement, so the known error doesn't cover it."]}, "run_times": {"this_property": ["r²SCAN single point with electric field gradients (8 atoms, 3,388 k-points, spin-polarised): 88 s on 16 vCPUs (Intel Xeon).", "r²SCAN single point with electric field gradients on a coarser k-mesh as a check (8 atoms, 1,536 k-points, spin-polarised): 96 s on 4 vCPUs (Intel Xeon).", "r²SCAN single point (8 atoms, 784 k-points, spin-polarised): 71 s on 4 vCPUs (AMD EPYC).", "Together these used 35 vCPU-minutes."]}}